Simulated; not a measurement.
{"formula": "AlCr2S4", "space_group": "Fd-3m", "property": "magnetic moments under pressure", "method": {"name": "r²SCAN, from cells of slightly less and more volume with the shape and atoms relaxed, at 0 K", "program": "dft", "known_error": "In our tests of r²SCAN on three strongly magnetic metals, the net moment's fall with pressure was within 12% of the measured one in two of them, but three times too small in YFe₂, and in 29 crystals whose d ln m/d ln V was 1 or more, another meta-GGA found no magnetic order in half, and typically differed by a factor of two in the rest."}, "notes": ["The remaining notes are on the crystal's structure and ground state.", "Without a U, r²SCAN can turn an insulating sulfide or selenide with moments into a metal, as r²SCAN did GaV₄S₈ in our tests, though most such metals had no gap in HSE06 either.", "r²SCAN can give a metal moments that are too large, or that the real one lacks, and can choose the wrong order."], "caution": "The crystal's structure or ground state is in some doubt; see the notes after the results.", "values": {"log_moment_slope_with_log_volume": 0.57, "hydrostatic_bulk_modulus_GPa": 90.1}, "structure": {"origin_choice": 2, "cell": {"a": 10.044}, "sites": [["Al", "8a", 0.125, 0.125, 0.125], ["Cr", "16d", 0.5, 0.5, 0.5], ["S", "32e", 0.2563, 0.2563, 0.2563]], "relaxed_in": "r²SCAN", "starting_structure": "a calculated one from the Alexandria database"}, "ground_state": {"method": "r²SCAN", "program": "dft", "energy_above_hull_meV_per_atom": 28, "magnetic_order": "ferromagnetic", "kind_of_order_is_decided_in_this_method": false}, "notes_on_the_results": {"notes": ["With 2% less and more volume (steps of 0.02 in ln V), and the shape and atoms relaxed, in the same magnetic order, the pressure changes by +1.95 and −1.66 GPa, which is a bulk modulus of 90.1 GPa.", "The integral of the spin density's size, which is 1.06 μB per atom, changes by −0.84% when squeezed and by +1.43% when stretched, so d ln m/d ln V is 0.57. The net moment changes by −0.013 and +0.060 μB per formula unit.", "The remaining notes are on the crystal's structure and ground state.", "The magnetic order is undecided, since the lowest states are too close to rank with confidence."]}, "run_times": {"this_property": ["r²SCAN relaxation in a fixed cell, 3 runs (14 atoms, 7×7×7 k-mesh, spin-polarised, 2 steps): 10 to 15 s each on 16 vCPUs (AMD EPYC), summing to 36 s."]}}